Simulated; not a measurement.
{"formula": "AgZnGaS3", "space_group": "Cm", "property": "refractive index and optical absorption", "method": {"name": "r²SCAN by independent particles, moved to HSE06's gap, without excitons, local fields, phonons or spin–orbit coupling", "program": "dft", "known_error": "In our tests on 54 crystals with direct gaps over 1.2 eV, it missed the refractive index measured below the gap by 3% on average, while Abbe numbers were about a quarter too high, and absorption near the edge was often only half the measured."}, "notes": ["The onsets share the error of HSE06's gap. In our tests on 80 compounds of Cu or Ag, HSE06 missed the measured gap by 0.35 eV on average, and was usually too narrow.", "The remaining notes are on the crystal's structure and ground state.", "r²SCAN puts Cu's and Ag's filled d levels too high, so such a compound's gap is typically 0.6 to 1.1 eV too narrow, and can close."], "caution": "Some of these results are doubtful; see the notes after them.", "structure": {"cell": {"a": 12.932, "b": 3.798, "c": 5.665, "beta": 115.84}, "sites": [["Ag", "2a", 0, 0, 0], ["Zn", "2a", 0.3327, 0, 0.3152], ["Ga", "2a", 0.6637, 0, 0.6639], ["S", "2a", 0.1777, 0, 0.4373], ["S", "2a", 0.4986, 0, 0.6977], ["S", "2a", 0.8182, 0, 0.0657]], "relaxed_in": "r²SCAN", "starting_structure": "a calculated one, made by putting other elements into a structure from the Materials Project or the Crystallography Open Database and relaxing it with the learned potential PET-OMat"}, "values": {"refractive_index_at_long_wavelengths": 2.4, "electronic_permittivity": 5.74, "refractive_index_at_589_nm": 2.57, "refractive_index_at_589_nm_by_polarisation": {"at 46° from a": 2.55, "along b": 2.57, "at 20° from c": 2.58}, "birefringence_at_long_wavelengths": 0.061, "birefringence_at_589_nm": 0.025, "abbe_number": null, "onset_of_direct_absorption_at_1_per_μm_eV": 2.21, "onset_above_band_gap_eV": 0.27, "onset_of_direct_absorption_at_10_per_μm_eV": 3.74, "direct_absorption_at_589_nm_per_μm": 0.76, "efficiency_of_an_ideal_solar_cell_0.5_μm_thick_by_direct_absorption_percent": 16.6}, "ground_state": {"method": "r²SCAN", "program": "dft", "energy_above_hull_meV_per_atom": 22, "magnetic_order": "none"}, "notes_on_the_results": {"notes": ["Every transition is moved up by 0.66 eV, which makes the least direct gap 1.99 eV, as in HSE06. The band gap in HSE06 is 1.94 eV, and without phonons nothing is absorbed between the two.", "The transition across r²SCAN's least direct gap, at Γ, is allowed: its Kane energy 2|p|²/m is 1.3 eV, as a mean over polarisations.", "Some polarisation reaches 1 per μm at 2.01 eV, and at 2.65 eV all of them do, a spread of 0.64 eV.", "Up to 9 eV, the mean ε₂, smoothed, has peaks of 8.7 at 7.0 eV and 9.3 at 7.9 eV.", "Light of 589 nm lies above the direct gap, so the index there is the real part of a complex one, which we haven't tested and which can change fast with the wavelength. The mean index rises by 0.1225 from 656 to 486 nm, for an Abbe number of 12.8, which doesn't count, since the crystal absorbs at or near those wavelengths.", "Sunlight (AM1.5G) offers 16.0 mA/cm² above the band gap of 1.94 eV, of which a film 500 nm thick on a mirror, with no reflection at its front, absorbs 11.1. With only the radiative loss of a perfect absorber with that gap, a film's efficiency would be 16.6%."]}, "run_times": {"this_property": ["HSE06 single point with band energies (6 atoms, 135 k-points, bands at 1 k-point): 85 s on 16 vCPUs (Intel Xeon).", "r²SCAN single point with independent-particle optics, 2 runs (6 atoms, 135 k-points): 11 s (1 k-point for the optics, 10 empty bands) and 2.6 min (25 empty bands) on 4 vCPUs (AMD EPYC).", "Together these used 34 vCPU-minutes."]}}